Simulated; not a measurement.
{"step": "cyclo[CCHCH2CHCHCHCHCH]* + O* → cyclo[CCCH2CHCHCHCHCH]* + OH*", "face": "Cu(111)", "about": "Part of a network of reactions for the thermal atomic layer deposition of Cu on itself. The slab was cut from the crystal at rev-vdW-DF2's lattice (a = 3.608 Å), and is 6.2 Å thick, with its lowest 50% of atoms held. In rev-vdW-DF2's tests of this slab with Cl, CO and an adatom, a finer k-mesh than the energies' moved an energy of adsorption by up to 0.02 eV (1.4%), a wider cell (where the site was the same) by 0.03 eV (2.2%), and more held layers by 0.04 eV (3.0%), where the percentages are of those energies' mean size.", "method": "Plane-wave PAW DFT in our DFT code. rev-vdW-DF2 made the structures and vibrations, from starts that learned potentials proposed, and r²SCAN+rVV10, optB88-vdW and RPBE are single points on those structures. optB88-vdW is close kin to rev-vdW-DF2, so their agreement shows little, and RPBE has no dispersion, so it binds large fragments too weakly. A star marks what is adsorbed. Each fragment is alone in its cell on a clean face, where a film that grows is crowded and rough. Energies are electronic, with no zero-point energy unless they say so. The slab is Cu64, with its lowest 32 atoms held, in a cell of 0.90 nm² by 22.5 Å, with a dipole correction. Its k-mesh is 2×2 shifted for structures and 4×4 shifted for energies, which are extrapolated from a Gaussian smearing of 0.2 eV. Each energy had a search for lower electronic states. rev-vdW-DF2's also tested for a magnet, and the other methods have spin only where it found one. Wavenumbers are with the slab held still, so by the reduced mass the stretch of a bond to one of its atoms is too low, by up to about half where that atom is much the lighter. Reactants and products are each at their lowest found, and apart, from runs that aren't among those timed here. Atoms count as bonded within 1.22 times the sum of their covalent radii plus 0.1 Å, and hollows of different stacking aren't told apart.", "search": "The learned potential PET-MAD began 18 scans and 40 guesses with the bonds half made, and refined the lowest, which it also tried at 24 other places. Another learned potential climbed from 32 copies of the lowest tops. DFT tried 3 of the lowest paths, and a lower one may exist. Moves between sites and conformers are taken to be faster than the step. One calculator jumped between all these structures, which is the likely cause of any warning on its trajectory's energy.", "known_errors": ["Against 15 barriers of small molecules on Ru, Rh, Ir and NiAl, derived from measurements (three are those of functionals that match molecular beams, one of them RPBE), the mean absolute error was 0.41 eV (46% of the mean size) in rev-vdW-DF2, 0.50 (55%) in r²SCAN+rVV10, 0.35 (39%) in optB88-vdW and 0.16 (18%) in RPBE. On average rev-vdW-DF2 put the 7 from the gas 0.56 eV (77%) too low, the 5 splittings on the surface 0.29 eV (31%) too low and the 3 recombinations 0.28 eV (22%) too high. In rev-vdW-DF2, 29 differences between them of over 0.2 eV (0.87 on average) were 58% off, and 86% had the right sign. So rev-vdW-DF2 missed our pass mark (0.2 eV and 25%, with differences under 50% off and 85% right in sign). RPBE met it. Trends between faces are barely tested. No measured case had a halogen, a precursor or a large ligand, or was on Mo or a silicide.", "A random 162 steps were searched again on PET-MAD alone, about three times as hard and from another seed. In rev-vdW-DF2 its top was over 0.1 eV lower (about 14% of a typical barrier) in 24, and that much higher in 11. Only 10 of the lower ones were converged saddles that lead to the products, and those were at most 0.5 eV lower.", "As a test of the program alone, VASP made r²SCAN+rVV10 single points on the same structures for 1099 steps of smaller fragments without spin. Its barriers differed from our DFT code's by a mean 0.004 eV (0.6% of their mean size), and by at most 0.03."], "outcome": "The top is a saddle that was converged on DFT's forces, with a negative curvature along its mode. DFT relaxations from its two sides gave the structures before and after it. Those could stop at 0.05 eV/Å, so either may be a shelf and no true minimum.", "top_above_the_reactants_eV": {"rev-vdW-DF2": 0.75, "r²SCAN+rVV10": 0.86, "optB88-vdW": 0.79, "RPBE": 0.75, "range": "0.11 eV, 14% of their mean size (0.11 eV without RPBE)"}, "reaction_energy_eV": {"rev-vdW-DF2": -0.29, "r²SCAN+rVV10": -0.32, "optB88-vdW": -0.27, "RPBE": -0.31, "range": "0.05 eV, 17% of their mean size (0.05 eV without RPBE)", "signs": "agree"}, "rates": {"about": "By transition-state theory, at kT/h over the highest in free energy of the top and the two sides, with no tunnelling, diffusion or count of equivalent paths. Where two fragments meet, a constant is per site, and is to be multiplied by both coverages. The adsorbate's atoms vibrate harmonically on a rigid slab, with imaginary modes and those under 50 cm⁻¹ raised to that, which understates the entropy of what is loosely bound.", "°C": [200, 300, 400], "forward": {"rev-vdW-DF2_zero_point_change_to_the_top_eV": -0.16, "rev-vdW-DF2_prefactor_over_the_top_at_300_°C_per_s": "1.4e+13", "log10_rate_constant_per_s": {"rev-vdW-DF2": [6.8, 7.9, 8.8], "r²SCAN+rVV10": [5.6, 7.0, 7.9], "optB88-vdW": [6.4, 7.6, 8.5], "RPBE": [6.8, 8.0, 8.8], "range": [1.2, 1.0, 0.9], "range_without_RPBE": [1.2, 0.9, 0.9]}}, "backward": {"rev-vdW-DF2_zero_point_change_to_the_top_eV": -0.13, "rev-vdW-DF2_prefactor_over_the_top_at_300_°C_per_s": "4.0e+12", "log10_rate_constant_per_s": {"rev-vdW-DF2": [2.9, 4.6, 5.8], "r²SCAN+rVV10": [1.4, 3.4, 4.7], "optB88-vdW": [2.7, 4.5, 5.7], "RPBE": [2.7, 4.5, 5.7], "range": [1.5, 1.2, 1.1], "range_without_RPBE": [1.5, 1.2, 1.1]}}}, "in_rev-vdW-DF2": {"apart": {"cyclo[CCHCH2CHCHCHCHCH]*": "C to 2 Cu; C to 1 Cu (×4)", "O*": "O to 3 Cu", "cyclo[CCCH2CHCHCHCHCH]*": "C to 3 Cu (×2); C to 1 Cu (×2)", "OH*": "O to 3 Cu"}, "along_the_path": {"before": {"eV_against_the_top_on_the_structures_mesh": -0.78, "parting_C15–H16_Å": 1.09, "forming_H16–O17_Å": 2.34, "bonded": "C to 2 Cu; C to 1 Cu (×2); O to 3 Cu"}, "top": {"eV_against_the_top_on_the_structures_mesh": 0.0, "parting_C15–H16_Å": 1.38, "forming_H16–O17_Å": 1.29, "bonded": "C to 2 Cu (×2); C to 1 Cu (×3); O to 3 Cu"}, "after": {"eV_against_the_top_on_the_structures_mesh": -0.92, "parting_C15–H16_Å": 3.1, "forming_H16–O17_Å": 0.97, "bonded": "C to 3 Cu; C to 1 Cu (×2); C to 2 Cu; O to 2 Cu"}}, "at_the_top": {"bonds_to_the_slab_Å": {"C1–Cu(s)": [2.01, 2.13], "C2–Cu(s)": [2.21], "C6–Cu(s)": [2.23], "C8–Cu(s)": [2.36], "C15–Cu(s)": [2.23, 2.25], "O17–Cu(s)": [1.92, 1.96, 2.18]}, "own_bonds_Å": {"C1–C2": 1.44, "C2–C4": 1.42, "C4–C6": 1.42, "C6–C8": 1.45, "C8–C10": 1.38, "C10–C12": 1.5, "C1–C15": 1.38, "C12–C15": 1.53, "C15–H16": 1.38}, "bader_charge_e": -1.35, "bader_charges_e": {"C1": -0.32, "C2": -0.1, "C4": -0.05, "C6": -0.12, "C8": -0.09, "C10": -0.06, "C12": 0.05, "C15": -0.28, "O17": -1.01}, "work_function_eV": {"clean": 5.02, "with_it": 4.2}, "d_band_centre_of_the_bonded_atoms_when_clean_eV": -2.44, "largest_move_of_a_slab_atom_Å": 0.16, "wavenumbers_cm-1": "1504i 63 79 95 157 172 188 228 249 275 300 327 370 399 452 460 558 610 683 701 712 759 786 823 855 880 896 916 965 1013 1097 1153 1158 1223 1244 1270 1297 1349 1371 1406 1414 1422 1444 1504 2897 2987 2990 3015 3025 3036 3055", "structure_Å": "C1 0.00 0.00 1.55; C2 1.24 -0.44 2.14; H3 1.27 -1.47 2.50; C4 2.41 0.32 2.40; H5 3.27 -0.28 2.72; C6 2.69 1.71 2.29; H7 3.73 1.95 2.54; C8 1.84 2.89 2.36; H9 2.43 3.82 2.38; C10 0.50 3.08 2.61; H11 0.18 4.12 2.72; C12 -0.53 2.04 2.94; H13 -1.46 2.54 3.25; H14 -0.17 1.44 3.80; C15 -0.85 1.06 1.80; H16 -2.19 0.76 1.71; O17 -3.40 0.45 1.37; Cu(s) 0.37 1.33 -0.08; Cu(s) -0.80 -1.04 0.03; Cu(s) 1.74 -0.92 0.05; Cu(s) 3.03 1.32 0.12; Cu(s) 1.69 3.50 0.09; Cu(s) -2.07 1.46 -0.02; Cu(s) -3.36 -0.99 0.11; Cu(s) -4.63 1.34 0.12"}}, "run_times": ["a search for a fragment's poses with the learned potential PET-MAD (80 atoms): 1,175 s on 16 vCPUs (Intel Xeon).", "a search for a step's saddles with the learned potential PET-MAD (81 atoms): 805 s on 16 vCPUs (AMD EPYC).", "rev-vdW-DF2 search for a saddle and its ends in our DFT code, with the learned potential PET-MAD choosing the steps (81 atoms): 1,043 s on 16 vCPUs (Intel Xeon).", "rev-vdW-DF2 relaxation of a slab in our DFT code (64 atoms): 33 s on 16 vCPUs (AMD EPYC).", "rev-vdW-DF2 single point on a slab in our DFT code, with a search for lower electronic states, 3 runs (64 to 81 atoms): 61 to 372 s each on 16 vCPUs (AMD EPYC, Intel Xeon).", "r²SCAN+rVV10 single point on a slab in our DFT code, with a search for lower electronic states, 2 runs (64 to 81 atoms): 156 to 373 s each on 16 vCPUs (AMD EPYC, Intel Xeon).", "optB88-vdW single point on a slab in our DFT code, with a search for lower electronic states, 2 runs (64 to 81 atoms): 51 to 132 s each on 16 vCPUs (AMD EPYC, Intel Xeon).", "RPBE single point on a slab in our DFT code, with a search for lower electronic states, 2 runs (64 to 81 atoms): 42 to 179 s each on 16 vCPUs (AMD EPYC, Intel Xeon).", "searches for saddles and their ends with a learned potential, and not DFT (81 atoms): 20 s on one shared H100.", "rev-vdW-DF2 force constants of an adsorbate by finite differences in our DFT code, 3 runs (81 atoms): 448 to 578 s each on 16 vCPUs (AMD EPYC)."]}